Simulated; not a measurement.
{"formula": "CoIr8", "space_group": "I4/mmm", "property": "magnetocrystalline anisotropy and orbital moments", "method": {"name": "r²SCAN with spin–orbit coupling, in the projected form, by second variation, summed by tetrahedra", "program": "dft", "known_error": "On 20 ferromagnetic metals in our tests, given their measured structures and orders, it had the measured easy direction for 16 and the anisotropy constant within a factor of two for 10, but another order can reverse its sign. r²SCAN has no unique form for spins that can tilt. On 60 random magnets with small cells, in the DFT code but with smearing, older PAW data and coarser k-meshes, the spin–orbit part in its multicollinear form, which we trust less, differed from the projected form's by a median of 21%, and had the other sign for 6. In the projected form, second variation came within 10% of self-consistent runs for 56 of the 58 of those that had both."}, "notes": ["With so heavy an element, second variation can be a third off a self-consistent result.", "The anisotropy is for 0 K, and includes the dipolar energy. We haven't tested the orbital moments against measurements.", "An element's sites are numbered as they come in the structure.", "The remaining notes are on the crystal's structure and ground state.", "r²SCAN puts the magnetic metals Cr, Fe and Co too low in energy beside many of their compounds, so one that has been made can seem unstable, most of all where that element is among its competing phases.", "r²SCAN can give a metal moments that are too large, or that the real one lacks, and can choose the wrong order."], "values": {"anisotropy_constant_MJ_per_m3": 3.0, "anisotropy_energy_meV_per_magnetic_atom": 2.3, "easy_axis": "c", "direction_is_clear_of_the_k_point_error": true, "orbital_moments_μB": {"spins along c": {"Co": 0.064, "Ir1": 0.011}, "spins along a": {"Co": 0.055, "Ir1": 0.007}}}, "structure": {"cell": {"a": 8.096, "c": 3.819}, "sites": [["Co", "2a", 0, 0, 0], ["Ir", "8h", 0.3339, 0.3339, 0], ["Ir", "8i", 0.3319, 0, 0]], "relaxed_in": "r²SCAN", "starting_structure": "a calculated one from the Alexandria database"}, "ground_state": {"method": "r²SCAN", "program": "dft", "energy_above_hull_meV_per_atom": 25, "magnetic_order": "antiferromagnetic"}, "notes_on_the_results": {"notes": ["In the calculated order, spins are parallel out to 3.82 Å, and opposed in all of the Co–Co pairs at 6.04 Å and in none at 7.64 Å. The real crystal's pattern can be another.", "Spin–orbit coupling is added to the collinear state by second variation. In r²SCAN the spin moments within atomic spheres are Co ±1.88, Ir1 ±0.13 μB.", "The easy axis is c. Spins at right angles to it, along a, cost 2.34 meV per magnetic atom more, so K = 3.00 MJ/m³, to within about 0.25 from the k-points and how they are summed.", "In meV per magnetic atom, the energy along a less that along c is made of +2.39 from spin–orbit coupling in second variation with smearing, −0.06 from removing the smearing and +0.02 from the dipolar fields between the atoms (without a sample's shape). Half the change in each element's spin–orbit energy is Co +0.00, Ir +2.35. That splits what two elements cause together equally between them, and would add up to the first part if second order were exact.", "Orbital moments are means over a site's atoms, projected on orthogonalised (Löwdin) atomic orbitals, in second variation, and positive where parallel to the atom's spin.", "The dipolar part is summed over the spin density of the run without spin–orbit coupling. It leaves out each atom's field on itself, taking an atom to be all the points that lie nearest to it.", "In its projected form, r²SCAN sees the spin density only along the direction that is being tested, so a tilt of the spins away from that direction has no exchange field.", "The finest k-mesh has 2,000 points. The directions' energies are summed on it by tetrahedra, which have no smearing but converge more slowly with the k-mesh. The density, the spin and orbital moments and the elements' shares have a Gaussian smearing of 0.1 eV. The PAW data and the cutoff, of 627 eV, are the defaults of the DFT code."]}, "run_times": {"this_property": ["r²SCAN single point (18 atoms, 250 k-points, spin-polarised): 15 s on 8 vCPUs (Intel Xeon).", "NumPy and SciPy, dipolar sum over the spin density: 5 s on 8 vCPUs (Intel Xeon).", "r²SCAN single point with force-theorem magnetic anisotropy, continued from the converged state (18 atoms, 250 k-points, 2,000-point k-mesh for the non-self-consistent bands, spin-polarised): 7.2 min on 8 vCPUs (Intel Xeon).", "Together these used 60 vCPU-minutes."]}}